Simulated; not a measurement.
{"formula": "Cd4Te3Se", "space_group": "R3m", "property": "Seebeck coefficient against doping and temperature", "of": {"carriers": "electrons"}, "method": {"name": "Boltzmann equation at a constant relaxation time, on HSE06's bands with spin–orbit coupling, as our own script fitted them to its levels and r²SCAN's", "program": "The DFT code and BoltzTraP2 26.3.1", "known_error": "In our tests on 16 doped crystals with gaps under 1 eV in r²SCAN, it missed 66 measured coefficients by 20 μV/K in the median, and nine in ten by under 70. Our checks add no k-points between the lines that a note describes, so a value can occasionally be off by several times what they show, above all where many bands cross near an edge, as in a supercell."}, "notes": ["Each mass is that of one parabolic band with as many electrons and the same conductivity or Seebeck coefficient.", "The values without an axis are for grains of all orientations side by side.", "While one sign of carrier conducts, the coefficient depends on how the relaxation time changes with energy, and not on its length. The second set of values has scattering in proportion to the density of states, which in doped crystals missed measurements by more, nearly always falling short, and sometimes had the wrong sign.", "The highest power factor is sought among the dopings of 10¹⁷ to 10²¹ per cm³ that give the coefficient the carriers' own sign, and leave the Fermi level within 0.5 eV of the gap.", "Doping only moves the Fermi level in the static crystal's bands, which is crude at 10²¹ per cm³. Phonon drag and polarons are left out, and whether the crystal can be so doped or so heated isn't calculated.", "The remaining notes are on the crystal's structure and ground state.", "Without spin–orbit coupling, a narrow gap in r²SCAN+rVV10 of a compound of Sb, Te, Hg or Tl can be too wide as well as too narrow.", "With spin–orbit coupling a gap in r²SCAN+rVV10 is usually too narrow, so it needn't be nearer the real one than the gap without."], "caution": "Some of these results are doubtful; see the notes after them.", "structure": {"cell": {"a": 4.536, "c": 44.43}, "sites": [["Cd", "3a", 0, 0, 0], ["Cd", "3a", 0, 0, 0.2473], ["Cd", "3a", 0, 0, 0.4948], ["Cd", "3a", 0, 0, 0.7424], ["Te", "3a", 0, 0, 0.184], ["Te", "3a", 0, 0, 0.4315], ["Te", "3a", 0, 0, 0.9364], ["Se", "3a", 0, 0, 0.6829]], "relaxed_in": "r²SCAN+rVV10", "starting_structure": "a calculated one from the Alexandria database"}, "values": {"net_doping_per_cm3": [1e+18, 1e+19, 1e+20, 1e+21], "seebeck_coefficient_microvolt_per_K": {"300 K": [-215, -73, -22, null], "600 K": [-306, -135, -43, null], "900 K": [-364, -183, -63, null]}, "seebeck_coefficient_with_scattering_by_density_of_states_microvolt_per_K": {"300 K": [-167, -37, 3, null], "600 K": [-247, -80, 1, null], "900 K": [-298, -118, -8, null]}, "seebeck_coefficient_by_axis_microvolt_per_K": {"a": {"300 K": [-216, -74, -25, null], "600 K": [-308, -137, -50, null], "900 K": [-367, -187, -73, null]}, "c": {"300 K": [-214, -72, -12, null], "600 K": [-304, -131, -23, null], "900 K": [-358, -174, -35, null]}}, "conductivity_over_relaxation_time_1e18_per_ohm_m_s": {"300 K": [0.23, 2.0, 12, null], "600 K": [0.21, 1.9, 12, null], "900 K": [0.19, 1.7, 11, null]}, "conductivity_over_relaxation_time_by_axis_1e18_per_ohm_m_s": {"a": {"300 K": [0.23, 2.0, 13, null], "600 K": [0.21, 1.9, 13, null], "900 K": [0.19, 1.8, 13, null]}, "c": {"300 K": [0.24, 2.0, 10, null], "600 K": [0.21, 1.9, 9.6, null], "900 K": [0.19, 1.7, 8.9, null]}}, "undoped_seebeck_coefficient_microvolt_per_K": {"600 K": -478, "900 K": -348}, "undoped_seebeck_coefficient_with_scattering_by_density_of_states_microvolt_per_K": {"600 K": -763, "900 K": -519}, "undoped_seebeck_coefficient_by_axis_microvolt_per_K": {"a": {"600 K": -352, "900 K": -271}, "c": {"600 K": -813, "900 K": -546}}, "undoped_conductivity_over_relaxation_time_1e18_per_ohm_m_s": {"600 K": 0.00036, "900 K": 0.012}, "undoped_conductivity_over_relaxation_time_by_axis_1e18_per_ohm_m_s": {"a": {"600 K": 0.00039, "900 K": 0.013}, "c": {"600 K": 0.0003, "900 K": 0.01}}, "undoped_carriers_of_each_sign_per_cm3": {"600 K": 1400000000000000.0, "900 K": 5.3e+16}, "fermi_level_above_the_conduction_band_bottom_eV": {"300 K": [0.01, 0.14, 0.48, null], "600 K": [-0.05, 0.11, 0.47, null], "900 K": [-0.13, 0.08, 0.45, null]}, "conductivity_mass_in_electron_masses": {"300 K": [0.12, 0.14, 0.23, null], "600 K": [0.13, 0.15, 0.24, null], "900 K": [0.15, 0.16, 0.25, null]}, "seebeck_mass_in_electron_masses": {"300 K": [0.11, 0.12, 0.15, null], "600 K": [0.12, 0.12, 0.15, null], "900 K": [0.12, 0.13, 0.16, null]}, "highest_power_factor_over_relaxation_time_1e10_W_per_m_K2_s": {"300 K": 1.3, "600 K": 3.4, "900 K": 6.1}, "doping_at_that_power_factor_per_cm3": {"300 K": 3e+18, "600 K": 1e+19, "900 K": 2e+19}, "seebeck_coefficient_at_that_power_factor_microvolt_per_K": {"300 K": -136, "600 K": -135, "900 K": -138}, "gap_of_these_bands_eV": 0.91}, "ground_state": {"method": "r²SCAN+rVV10", "program": "dft", "energy_above_hull_meV_per_atom": 14, "magnetic_order": "none"}, "notes_on_the_results": {"notes": ["The bands are r²SCAN's, corrected by a fit to HSE06's own levels at 34 k-points. Near the edges the fit misses a point that is left out of it by about 1 meV, on average.", "The bands have a gap of 0.91 eV, against a gap of 0.56 eV in r²SCAN with spin–orbit coupling.", "The sums count the calculated bands' states within 1.2 eV of the band edges, with BoltzTraP2's limit on the Fermi function's argument (fd._FD_XMAX) set to 60. For the second set, our script finds the mean squared velocity at each energy in bins of 0.005 meV, on up to eight randomly shifted k-meshes.", "BoltzTraP2 interpolated the bands from 233 k-points that symmetry leaves distinct, and misses further points near the edges by about 1 meV. The crystal's lattice planes lie up to 14.8 Å apart, so each k-point near a band edge was put on a line of 16 across the zone, at right angles to those planes. As a check, the sums were repeated with lines of half as many, and with a Fourier series that is smoother from one line to the next, each time with other random shifts. That changes the given tables of Seebeck coefficients and conductivities by 1% or less, with a coefficient's size taken as at least 86 μV/K and at most 500.", "The undoped values hang on the gap, and the coefficient above all on the assumption that electrons and holes have the same relaxation time. At 600 and 900 K they hold only for a perfect crystal, since a real one's defects can outnumber so few carriers. At 300 K so few carriers cross the gap that they aren't given.", "A null Seebeck coefficient at one doping is where the Fermi level would lie over 0.5 eV beyond the gap, which wasn't calculated.", "The remaining notes are on the crystal's structure and ground state.", "Another structure of this formula, one from the Materials Project in space group Pmm2, lies 6 meV per atom below the crystal."]}, "run_times": {"this_property": ["r²SCAN single point, 2 runs (8 atoms): 11 s (49 k-points) and 16 s (128 k-points) on 4 vCPUs (AMD EPYC).", "r²SCAN single point with band energies, 2 runs (8 atoms, 100 k-points): 12 s (bands at 3 k-points) and 24 s (bands at 59 k-points) on 4 vCPUs (AMD EPYC).", "r²SCAN+SOC single point with band energies, 7 runs (8 atoms, 100 k-points): from 15 s (bands at 4 k-points) to 3.5 min (bands at 82 k-points) on 16 vCPUs, summing to 7.9 min.", "Gaussian-process model of a hybrid's correction to the bands, 3 runs: 1 s each on 4 vCPUs (Intel Xeon), summing to 3 s.", "HSE06+SOC single point with band energies, 2 runs (8 atoms, 16 k-points, light settings): 5.2 min (bands at 12 k-points) and 11 min (bands at 18 k-points) on 16 vCPUs (AMD EPYC).", "BoltzTraP2, band interpolation and Boltzmann transport, 3 runs (8 atoms, 16 bands): from 12 s (233 irreducible k-points) to 19 s (165 irreducible k-points) on 4 vCPUs (AMD EPYC), summing to 47 s.", "Together these used 6.5 vCPU-hours."]}}